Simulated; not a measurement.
{"formula": "K2YF5", "space_group": "Pnma", "property": "large polarons", "method": {"name": "r²SCAN, by Fröhlich's model and Feynman's solution of it, from the band masses, the Born charges and the vibrations at Γ", "program": "dft", "known_error": "In our tests on six simple semiconductors and halides, the electrons' coupling lay within 20% of the value that follows from measurements in five (listed by Devreese, arXiv:cond-mat/0004497) and was half of it in CuCl (whose measured phonon we took from memory), and holes, edges of d or f bands and compounds of Pb, Bi or Po weren't tested."}, "notes": ["Masses are in electron masses, at the polar phonons' energy from each band edge, and α is the Fröhlich coupling. The model leaves out short-range forces, which can trap a carrier whatever its α.", "The remaining notes are on the crystal's structure and ground state.", "The gap of a halide in r²SCAN is typically 25 to 35% too narrow, by our tests."], "structure": {"cell": {"a": 10.723, "b": 7.244, "c": 6.563}, "sites": [["K", "8d", 0.1709, 0.0035, 0.0359], ["Y", "4c", 0.003, 0.25, 0.5652], ["F", "4c", 0.0122, 0.25, 0.8978], ["F", "4c", 0.1683, 0.25, 0.3705], ["F", "4c", 0.3063, 0.25, 0.8383], ["F", "8d", 0.0761, 0.5351, 0.649]], "relaxed_in": "r²SCAN", "starting_structure": "a measured one from the Crystallography Open Database"}, "values": {"electron_frohlich_coupling": 4.25, "electron_polaron_binding_meV": 200, "electron_polaron_mass_m_e": 1.6, "hole_frohlich_coupling": 20.8, "hole_polaron_binding_meV": null, "hole_polaron_mass_m_e": null, "mean_longitudinal_polar_phonon_meV": 44}, "ground_state": {"method": "r²SCAN", "program": "dft", "energy_above_hull_meV_per_atom": 0, "magnetic_order": "none"}, "notes_on_the_results": {"notes": ["ε∞ is 2.11 and ε₀ is 6.38, and 1/ε∞ − 1/ε₀, as a mean over directions, is 0.318. The longitudinal polar modes that screen most lie between 26 and 57 meV.", "Electrons, at Γ: the conductivity mass is 0.56, and α uses ⟨√m⟩² = 0.56. Summed over the polar modes, α is 4.25, and with a mean phonon of 44 meV the length √(ħ/2mω) is 12.5 Å. The polaron is bound by 200 meV, and its mass is 1.6.", "Holes, at Γ: the conductivity mass is 14, and α uses ⟨√m⟩² = 13. Summed over the polar modes, α is 20.83, and with a mean phonon of 44 meV the length √(ħ/2mω) is 2.5 Å. The polaron is bound by 2170 meV, and its mass is 74000. With the band's anisotropy, the coupling adds to the polaron's mass, to first order, as α = 29.42 would in a round band. By direction and band, the masses run from about 3.2 to 41 or more, so one mass stands for them only roughly. The polaron's binding and mass count as no value, since so strongly coupled a carrier may well trap itself and hop, which a large polaron's model doesn't describe. Many carriers would lie further from the edge than the band was followed, so the conductivity mass and the polaron's mass are rough.", "Each band within 0.12 eV of an edge is calculated out to 0.4 Å⁻¹ from it, and interpolated smoothly between the calculated directions. The conductivity mass is from the carriers' mean squared speed in those bands, by Boltzmann's weights. Their kT is set to two fifths of the phonons' energy, so that a parabolic band's current would be carried at that energy.", "For the coupling and the range of masses, a band is taken as a parabola in each direction, which understates α and the polaron's mass where it flattens further out. Where it doesn't reach the phonons' energy, the parabola is fitted where it comes nearest to that, and is rough. In the coupling, a split-off band counts by its Boltzmann factor at 300 K, or is left out if it's over 0.04 eV away and flat in some direction. A polaron's mass is the conductivity mass times the factor that Feynman's whole solution gives for the ellipsoid that best fits its band."]}, "run_times": {"this_property": ["r²SCAN DFPT Γ-point phonons, permittivity and Born charges with their ground state (32 atoms, 24 k-points, further k-points of its own for the field's response): 90 s on 16 vCPUs (AMD EPYC).", "r²SCAN single point with band energies (32 atoms, 24 k-points, bands at 56 k-points): 29 s on 16 vCPUs (AMD EPYC).", "Together these used 32 vCPU-minutes."]}}